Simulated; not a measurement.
{"formula": "CuZn4", "space_group": "Cm", "property": "orbital make-up of the electronic states", "method": {"name": "r²SCAN, with Löwdin's projections of the states", "program": "our DFT code", "known_error": "In our tests on 61 crystals, our DFT code and VASP agreed within 0.05 eV on a centre and 1 point on a share nine times in ten, but another choice of orbitals often changes a share by 10 to 60% of itself, and typically moves a centre by 0.1 eV, or by 0.3 for an early metal's d and 0.7 for a metal's p."}, "notes": ["Our DFT code projects the states on free atoms' orbitals, made orthogonal by Löwdin's method, and our own script averages over energy, so counts and shares are approximate.", "A shell's centre is the mean energy of the middle 80% of its filled states, over all its element's atoms, and its marks are the means around their 10% and 90% points. Its count includes its share of the bonds, so a formally empty shell has one too.", "In our tests against measurement (in arXiv:1505.05245 and arXiv:2007.11150), r²SCAN put the d states of Zn and Cd 1.6 to 3.2 eV too high.", "Energies are from the Fermi level, and states are counted down to −12 eV, or −17 for Zn 3d. A shell may have gaps between its marks, so its centre is a mean and needn't be a level. Weight in a distant band can pull a mark far out, and the centre too.", "Densities of states are of both spins, and are converged to about 5%, except beside narrow peaks and in dips. Those at the Fermi level are averaged over about 0.1 eV, so beside a steep edge they take in its tail.", "The remaining notes are on the crystal's structure and ground state.", "Another structure of this formula, one from Alexandria in space group I4/m, lies 6 meV per atom below the crystal."], "caution": "Some of these results are doubtful; see the notes after them.", "structure": {"cell": {"a": 8.58, "b": 4.08, "c": 5.021, "beta": 125.15}, "sites": [["Cu", "2a", 0, 0, 0], ["Zn", "2a", 0.0308, 0, 0.5249], ["Zn", "2a", 0.3269, 0, 0.1007], ["Zn", "2a", 0.3811, 0, 0.6542], ["Zn", "2a", 0.6789, 0, 0.33]], "relaxed_in": "r²SCAN", "starting_structure": "a calculated one from the Alexandria database"}, "values": {"filled_shells": {"Cu 3d": {"electrons_per_atom": 9.8, "centre_eV": -3.39, "lower_mark_eV": -4.3, "upper_mark_eV": -2.7}, "Zn 3d": {"electrons_per_atom": 10.0, "centre_eV": -7.7, "lower_mark_eV": -8.4, "upper_mark_eV": -7.1}}, "states_at_the_fermi_level_per_eV_per_atom": 0.22, "mean_states_per_eV_per_atom_in_ranges_from_the_fermi_level": {"−1.5 to 0 eV": 0.32, "−0.3 to 0 eV": 0.24, "0 to 0.3 eV": 0.21, "0 to 1.5 eV": 0.19}, "shares_at_the_fermi_level_percent": {"Cu 3d": 5, "Zn 3d": 2, "the rest": 93}, "states_at_the_fermi_level_per_eV_per_atom_of_its_element": {"Cu 3d": 0.06, "Zn 3d": 0.005}}, "ground_state": {"method": "r²SCAN", "program": "our DFT code", "energy_above_hull_meV_per_atom": 52, "magnetic_order": "none"}, "notes_on_the_results": {"notes": ["Within 1.5 eV of the Fermi level the density of states, per eV and atom and averaged over about 0.1 eV, is highest (0.37) at −0.90 eV. Within 1.5 eV of the Fermi level it is lowest (0.17) at +0.60 eV.", "The rest of the states lies in shells that aren't named, such as most elements' outer s, or in no orbital, as between the atoms. At the Fermi level it is so large that the named shells are a poor description. Most metals' empty p shells aren't projected on, so their neighbours' counts and shares take in part of that weight."]}, "run_times": {"this_property": ["Our DFT code, r²SCAN single point with density of states (5 atoms, 11×11×11 k-mesh, 21×21×21 k-mesh for the density of states): 71 s on 16 vCPUs (Intel Xeon)."]}}